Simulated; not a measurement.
{"formula": "Ba3YB9O18", "space_group": "P6_3/m", "property": "Seebeck coefficient against doping and temperature", "of": {"carriers": "holes"}, "method": {"name": "Boltzmann equation at a constant relaxation time, on r²SCAN's bands with spin–orbit coupling", "program": "The DFT code and BoltzTraP2 26.3.1", "known_error": "In our only tests with gaps over 1 eV in r²SCAN, on three oxides and TiCoSb, whose gaps reach 2.2 eV, it fell short of all 14 measured coefficients, typically by a third. Our checks add no k-points between the lines that a note describes, so a value can occasionally be off by several times what they show, above all where many bands cross near an edge, as in a supercell."}, "notes": ["Each mass is that of one parabolic band with as many holes and the same conductivity or Seebeck coefficient.", "While one sign of carrier conducts, the coefficient depends on how the relaxation time changes with energy, and not on its length. The second set of values has scattering in proportion to the density of states, which in doped crystals missed measurements by more, nearly always falling short, and sometimes had the wrong sign.", "The highest power factor is sought among the dopings of 10¹⁷ to 10²¹ per cm³ that give the coefficient the carriers' own sign, and leave the Fermi level within 0.5 eV of the gap.", "Doping only moves the Fermi level in the static crystal's bands, which is crude at 10²¹ per cm³. Phonon drag and polarons are left out, and whether the crystal can be so doped or so heated isn't calculated.", "The remaining notes are on the crystal's structure and ground state.", "The gap in r²SCAN is typically 20 to 30% too narrow, by our tests."], "caution": "Some of these results are doubtful; see the notes after them.", "structure": {"cell": {"a": 7.215, "c": 16.859}, "sites": [["Ba", "2a", 0, 0, 0.25], ["Ba", "4f", "1/3", "2/3", 0.1303], ["Y", "2b", 0, 0, 0], ["B", "6h", 0.4951, 0.1165, 0.25], ["B", "12i", 0.1647, 0.4495, 0.5824], ["O", "6h", 0.0814, 0.4143, 0.25], ["O", "6h", 0.458, 0.2905, 0.25], ["O", "12i", 0.0042, 0.2495, 0.5828], ["O", "12i", 0.1234, 0.62, 0.5816]], "relaxed_in": "r²SCAN", "starting_structure": "a measured one from the Crystallography Open Database"}, "values": {"net_doping_per_cm3": [1e+18, 1e+19, 1e+20, 1e+21], "seebeck_coefficient_microvolt_per_K": {"300 K": [715, 516, 318, 122], "600 K": [759, 560, 362, 160], "900 K": [783, 584, 386, 184]}, "seebeck_coefficient_with_scattering_by_density_of_states_microvolt_per_K": {"300 K": [704, 506, 311, 144], "600 K": [776, 578, 380, 182], "900 K": [792, 594, 395, 191]}, "seebeck_coefficient_by_axis_microvolt_per_K": {"a": {"300 K": [715, 516, 318, 122], "600 K": [759, 560, 361, 160], "900 K": [782, 583, 384, 183]}, "c": {"300 K": [null, null, null, 97], "600 K": [null, null, null, null], "900 K": [null, null, null, null]}}, "conductivity_over_relaxation_time_1e18_per_ohm_m_s": {"300 K": [0.0047, 0.047, 0.46, 3.9], "600 K": [0.0035, 0.035, 0.34, 3.1], "900 K": [0.0028, 0.028, 0.28, 2.6]}, "conductivity_over_relaxation_time_by_axis_1e18_per_ohm_m_s": {"a": {"300 K": [0.0071, 0.071, 0.69, 5.9], "600 K": [0.0052, 0.052, 0.52, 4.6], "900 K": [0.0042, 0.042, 0.42, 3.8]}, "c": {"300 K": [null, null, null, 0.024], "600 K": [null, null, null, null], "900 K": [null, null, null, null]}}, "fermi_level_below_the_valence_band_top_eV": {"300 K": [-0.16, -0.1, -0.04, 0.03], "600 K": [-0.37, -0.25, -0.13, 0.0], "900 K": [-0.59, -0.41, -0.23, -0.04]}, "conductivity_mass_in_electron_masses": {"300 K": [6.0, 6.0, 6.1, 7.1], "600 K": [8.1, 8.1, 8.2, 9.1], "900 K": [10, 10, 10, 11]}, "seebeck_mass_in_electron_masses": {"300 K": [5.5, 5.5, 5.5, 4.6], "600 K": [3.9, 3.9, 3.9, 3.4], "900 K": [3.1, 3.1, 3.1, 2.8]}, "highest_power_factor_over_relaxation_time_1e10_W_per_m_K2_s": {"300 K": 7.1, "600 K": 8.3, "900 K": 8.8}, "doping_at_that_power_factor_per_cm3": {"300 K": 5e+20, "600 K": 7e+20, "900 K": 9e+20}, "seebeck_coefficient_at_that_power_factor_microvolt_per_K": {"300 K": 184, "600 K": 191, "900 K": 194}, "gap_of_these_bands_eV": 5.98}, "ground_state": {"method": "r²SCAN", "program": "dft", "energy_above_hull_meV_per_atom": 8, "magnetic_order": "none"}, "notes_on_the_results": {"notes": ["The holes are so heavy that they may hop rather than move in bands, which the calculation assumes.", "The bands have a gap of 5.98 eV, against a gap of 5.99 eV without spin–orbit coupling.", "The sums count the calculated bands' states within 1.2 eV of the band edges, with BoltzTraP2's limit on the Fermi function's argument (fd._FD_XMAX) set to 60. For the second set, our script finds the mean squared velocity at each energy in bins of 0.005 meV, on up to eight randomly shifted k-meshes.", "BoltzTraP2 interpolated the bands from 70 k-points that symmetry leaves distinct, and misses further points near the edges by about 2 meV. The crystal's lattice planes lie up to 16.9 Å apart, so each k-point near a band edge was put on a line of 12 across the zone, at right angles to those planes. As a check, the sums were repeated with lines of half as many, and with a Fourier series that is smoother from one line to the next, each time with other random shifts. That changes the given tables of Seebeck coefficients and conductivities by 5% or less, with a coefficient's size taken as at least 86 μV/K and at most 500. Any that it changes by over 5%, or doesn't give, is null, as is an axis's coefficient wherever its conductivity is. So is any mass or power factor that rests on one, or itself changes by over 10%, or whose best doping isn't settled.", "The values without an axis are for grains of all orientations side by side. It can conduct under 5% as well along c as it does at best, so the coefficient there is of little use."]}, "run_times": {"this_property": ["r²SCAN+SOC single point with band energies, 2 runs (62 atoms, 32 k-points): 63 s (bands at 10 k-points) and 3.7 min (bands at 48 k-points) on 16 vCPUs (Intel Xeon).", "r²SCAN+SOC single point with band energies (62 atoms, 32 k-points, bands at 54 k-points): 2.0 min on 16 vCPUs (Intel Xeon).", "BoltzTraP2, band interpolation and Boltzmann transport, 3 runs (62 atoms, 39 bands): from 34 s to 48 s (both of those: 70 irreducible k-points) on 4 vCPUs (AMD EPYC), summing to 2.1 min.", "Together these used 2.0 vCPU-hours."]}}